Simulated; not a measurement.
{"formula": "Sr2MoO4", "space_group": "Pbca", "property": "vacancy", "of": {"defect": "Sr vacancy", "charge": 0}, "method": {"name": "r²SCAN+U (U = 2.7 eV on Mo) supercell, relaxed in a fixed cell", "program": "dft", "known_error": ""}, "notes": ["It is in an antiferromagnetic supercell of 112 atoms that repeats every 11.5 Å.", "In the compound the chemical potential of Sr is at most its element's, and wherever it is lower, the vacancy costs less by as much.", "Only the neutral defect was calculated, though in a crystal with a gap a charged one may cost less.", "The remaining notes are on the crystal's structure and ground state.", "The crystal's structure is within 0.1 Å of space group Cmce.", "The gap in r²SCAN+U may be too narrow, but a U on Mo or W can also open a gap in a crystal that is really a metal.", "r²SCAN+U can choose the wrong magnetic order, or give one to a crystal that really has none."], "caution": "The crystal's structure or ground state is in some doubt; see the notes after the results.", "structure": {"cell": {"a": 5.646, "b": 12.471, "c": 5.756}, "sites": [["Sr", "8c", -0.0004, 0.1442, 0.4887], ["Mo", "4a", 0, 0, 0], ["O", "8c", -0.0011, 0.6621, 0.4638], ["O", "8c", 0.2452, 0.5112, 0.7448]], "relaxed_in": "r²SCAN+U (U = 2.7 eV on Mo)", "starting_structure": "a calculated one from the Alexandria database"}, "values": {"formation_energy_with_its_atom_put_in_its_element_eV": 4.63, "element_as": "fcc Sr (space group Fm-3m, ferromagnetic in r²SCAN, unlike the real metal; the moments lower that metal by about 8 meV per Sr atom)", "change_of_net_moment_muB": 2.0}, "ground_state": {"method": "r²SCAN+U", "program": "dft", "energy_above_hull_meV_per_atom": 0, "magnetic_order": "antiferromagnetic"}, "notes_on_the_results": {"notes": ["Relaxing moves the nearest atoms: 8 O by up to 0.36 Å outwards. The only distance that shortens by 0.4 Å or more, to under 3.6 Å, is O–Sr, from 3.16 to 2.75 Å.", "The crystal's gap in r²SCAN+U is 1.15 eV, and the vacancy leaves no level deep in it, and no free electrons or holes. Its empty levels lie down to about 0.1 eV under the conduction band.", "If Sr's charge in the crystal is +2, as was assumed, its vacancy leaves two holes. A U can hold them on single atoms, so relaxations were started with them on chosen atoms, and with none chosen. In the lowest, they go mainly to 1 Mo at 3.3 Å and 1 Mo at 4.4 Å from the empty site. The moment within those atoms' spheres is 0.4 μB, against 1.0 in the crystal. Of the four starts, one ended in that state. The start on 1 Mo at 3.3 Å and 1 Mo at 3.4 Å ended with them on 1 Mo at 3.3 Å and 1 Mo at 3.4 Å, 0.16 eV higher. The start on 1 Mo at 4.4 Å and 1 Mo at 6.0 Å ended with them on 1 Mo at 3.3 Å and 1 Mo at 4.4 Å, 0.03 eV higher, and with a net moment of 0.0 μB in the cell against the lowest's 2.0. The start with none chosen ended with them on 1 Mo at 3.3 Å and 1 Mo at 4.4 Å, 0.03 eV higher, and with a net moment of 0.0 μB in the cell against the lowest's 2.0. No start put a lone hole on a single anion. Other placements may be lower.", "A learned potential (PET-OMat) gave DFT its first guess, and found no other low minimum by pushing the atoms around this vacancy. Two further starting structures for DFT had a new bond between two of the vacancy's anions. One of those gave the lowest form, though those anions moved apart again. Also relaxed: the same site from its first guess, 0.04 eV higher (its largest move is O's 0.41 Å and its shortest new contact is O–Sr at 2.70 Å).", "The remaining notes are on the crystal's structure and ground state.", "Against the structure on which the magnetic orders were first compared, the lowest one's relaxation strains the crystal by up to 1.9% and shifts atoms by up to 0.06 Å."]}, "run_times": {"this_property": ["The learned potential PET-OMat, relaxations of a supercell with a vacancy (111 atoms, 1 defect position): 3.1 min on 16 vCPUs (AMD EPYC).", "r²SCAN+U relaxation in a fixed cell, 13 runs (6 k-points, spin-polarised): from 3.4 min (112 atoms, 7 steps) to 13 min (111 atoms, 18 steps) on 16 vCPUs (AMD EPYC), summing to 1.8 h.", "r²SCAN+U single point, 5 runs (spin-polarised): from 14 s (28 atoms, 24 k-points) to 12 min (112 atoms, 3×3×3 k-mesh) on 16 vCPUs, summing to 25 min.", "Together these used 37 vCPU-hours.", "Its runs, timed or not, include those on the perfect crystal, but not any shared ones behind its element's energy."]}}